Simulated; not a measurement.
{"formula": "K2SmP2S7", "space_group": "C2", "property": "refractive index and optical absorption", "method": {"name": "r²SCAN+rVV10 by independent particles, moved to HSE06's gap, without excitons, local fields, phonons or spin–orbit coupling", "program": "our DFT code"}, "notes": ["Local fields, which are strong in a molecule or a molecular ion, would lower the index most along its bonds, and can halve the birefringence. The 4f electrons of Sm are held in the core, so every transition from or to them is missing, and the real crystal can absorb light below these onsets.", "The onsets share the error of HSE06's gap. In our tests on six semiconductors with 4f electrons in the core, HSE06's gap was narrower than the measured one, mostly an edge of absorption, by 0.35 eV on average and by up to 0.6.", "Coordinates of k are in the reciprocal axes of the conventional cell.", "The remaining notes are on the crystal's structure and ground state.", "Sm is calculated as trivalent, with its 4f electrons held in the core, so their moment and levels are left out. Its PAW file is pslibrary's, regenerated with an added f projector that was set by agreement with VASP.", "Sm's empty 4f level may really lie below the conduction band, and narrow the gap.", "The gap in r²SCAN+rVV10 is usually too narrow, unless a real 4f level lies inside it."], "caution": "The crystal's structure or ground state is in some doubt; see the notes after the results.", "structure": {"cell": {"a": 22.51, "b": 6.695, "c": 8.484, "beta": 78.05}, "sites": [["K", "4c", 0.0263, 0, 0.2248], ["K", "4c", 0.1942, -0.0314, 0.637], ["Sm", "4c", 0.1558, 0.4847, 0.0482], ["P", "4c", 0.0304, 0.4971, 0.8796], ["P", "4c", 0.2004, 0.03, 0.226], ["S", "4c", 0.024, 0.4942, 0.279], ["S", "4c", 0.0819, 0.2483, 0.8832], ["S", "4c", 0.0821, 0.7446, 0.888], ["S", "4c", 0.2173, 0.4868, 0.7152], ["S", "4c", 0.1447, 0.7919, 0.2926], ["S", "4c", 0.1591, 0.276, 0.3401], ["S", "4c", 0.2166, 0.0917, 0.9824]], "relaxed_in": "r²SCAN+rVV10", "starting_structure": "a calculated one from the Materials Project"}, "values": {"refractive_index_at_long_wavelengths": 2.12, "electronic_permittivity": 4.5, "refractive_index_at_589_nm": 2.2, "refractive_index_at_589_nm_by_polarisation": {"at 25° from c": 2.12, "along b": 2.23, "at 13° from a": 2.26}, "birefringence_at_long_wavelengths": 0.122, "birefringence_at_589_nm": 0.145, "abbe_number": 18, "onset_of_direct_absorption_at_1_per_μm_eV": 3.64, "onset_above_band_gap_eV": 0.32, "onset_of_direct_absorption_at_10_per_μm_eV": 4.12, "direct_absorption_at_589_nm_per_μm": 0, "efficiency_of_an_ideal_solar_cell_0.5_μm_thick_by_direct_absorption_percent": 1.0}, "ground_state": {"method": "r²SCAN+rVV10", "program": "our DFT code", "energy_above_hull_meV_per_atom": 0, "magnetic_order_without_4f_moments": "none"}, "notes_on_the_results": {"notes": ["Every transition is moved up by 0.72 eV, which makes the least direct gap 3.33 eV, as in HSE06. That is also its band gap, to within 0.02 eV.", "The transition across r²SCAN+rVV10's least direct gap, at a point near k = (0.55, 0, 0.38), is weak: its Kane energy 2|p|²/m is 0.03 eV, as a mean over polarisations. The first transition at that point whose mean Kane energy is 1 eV or more lies 1.39 eV higher.", "Direct absorption that is under 1 per μm, but can still matter in a thick piece, begins at the least direct gap of 3.33 eV.", "Some polarisation reaches 1 per μm at 3.56 eV, and at 3.89 eV all of them do, a spread of 0.32 eV. The first polarisation lies along b and the last along c, 90° apart.", "Up to 10 eV, the mean ε₂, smoothed, has peaks of 6.1 at 6.6 eV, 5.9 at 7.9 eV and 5.8 at 8.9 eV.", "The remaining notes are on the crystal's structure and ground state.", "The crystal's relaxation moved far from the starting structure."], "on_the_method": {"known_error": "We have no test with 4f electrons held in the core, and in our tests on 54 other crystals with direct gaps over 1.2 eV, it missed the refractive index measured below the gap by 3% on average."}}, "run_times": {"this_property": ["Our DFT code, HSE06 single point with band energies (24 atoms, 15 k-points, bands at 9 k-points): 8.0 min on 16 vCPUs (AMD EPYC).", "Our DFT code, r²SCAN+rVV10 single point with independent-particle optics, 2 runs (24 atoms, 36 k-points): 50 s (1 k-point for the optics, 59 empty bands) and 7.3 min (123 empty bands) on 16 vCPUs (AMD EPYC).", "Together these used 4.3 vCPU-hours."]}}